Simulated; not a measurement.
{"formula": "BaAgCuCl5", "space_group": "C2/c", "property": "electric field gradients and quadrupole couplings", "method": {"name": "r²SCAN+U+rVV10 (U = 3 eV on Cu)", "program": "dft", "known_error": "In our tests on 74 crystals, none a known magnet or with a U, 83 quadrupole couplings lay typically 10% from the measured ones, but small ones can be far off, and in four salts with nearly degenerate d orbitals Fe's Mössbauer splittings were mostly 1.6 to 3 times too large."}, "notes": ["The gradients are for atoms at rest. Vzz is the tensor's principal value of largest size. A coupling is the size of eQVzz/h, for the isotope's tabulated quadrupole moment Q (Stone, IAEA, INDC(NDS)-0833, 2021). A site's number counts its element's sites in the structure's order.", "The gradients are those of the magnetic state, whose order, uneven filling of the orbitals or slight distortion can give a site a gradient or an asymmetry that the structure's symmetry forbids. Where it makes a site's atoms differ, the largest is given. An NQR line leaves out the hyperfine field of that order, which would split it.", "The remaining notes are on the crystal's structure and ground state.", "r²SCAN+U+rVV10 can choose the wrong magnetic order, or give one to a crystal that really has none."], "caution": "The crystal's structure or ground state is in some doubt; see the notes after the results.", "values": {"sites": {"Ag": {"Vzz_1e21_V_per_m2": -4.32, "asymmetry": 0.37}, "Ba": {"Vzz_1e21_V_per_m2": 8.08, "asymmetry": 0.12, "isotope": "137Ba", "quadrupole_coupling_size_MHz": 46.1, "highest_NQR_line_MHz": 23.1}, "Cu": {"Vzz_1e21_V_per_m2": -10.3, "asymmetry": 0.04, "Vzz_axis": "at 67° to its shortest bond (to Cl)", "isotope": "63Cu", "quadrupole_coupling_size_MHz": 54.9, "highest_NQR_line_MHz": 27.5}, "Cl1": {"Vzz_1e21_V_per_m2": 12.7, "asymmetry": 0.77, "isotope": "35Cl", "quadrupole_coupling_size_MHz": 25.1, "highest_NQR_line_MHz": 13.7}, "Cl2": {"Vzz_1e21_V_per_m2": 8.43, "asymmetry": 0.21, "isotope": "35Cl", "quadrupole_coupling_size_MHz": 16.6, "highest_NQR_line_MHz": 8.38}, "Cl3": {"Vzz_1e21_V_per_m2": 10.1, "asymmetry": 0.27, "isotope": "35Cl", "quadrupole_coupling_size_MHz": 19.9, "highest_NQR_line_MHz": 10.1}}}, "structure": {"cell": {"a": 8.162, "b": 12.342, "c": 8.791, "beta": 111.2}, "sites": [["Ag", "4a", 0, 0, 0], ["Ba", "4e", 0, 0.341, 0.25], ["Cu", "4e", 0, 0.6635, 0.25], ["Cl", "4e", 0, 0.0882, 0.25], ["Cl", "8f", 0.1009, 0.2219, 0.6029], ["Cl", "8f", 0.1688, 0.4471, 0.9531]], "relaxed_in": "r²SCAN+U+rVV10 (U = 3 eV on Cu)", "starting_structure": "a calculated one from the Alexandria database"}, "ground_state": {"method": "r²SCAN+U+rVV10", "program": "dft", "energy_above_hull_meV_per_atom": 64, "magnetic_order": "antiferromagnetic", "kind_of_order_is_decided_in_this_method": false}, "notes_on_the_results": {"notes": ["By Löwdin's projections, Cu's d orbitals hold 9.60 electrons, and dxy + dx²−y² − (dxz + dyz)/2 − dz² is −0.35, with z along the axis of Vzz. These counts move charge from anions to cations, so they compare only between sites with like neighbours, and to about 0.03 electron. A positive imbalance makes Vzz more positive, but uneven p orbitals, which aren't counted, often outweigh it.", "At Ag, Ba, Cl1, Cl2 and Cl3, a coarser mesh of k-points may change the gradient by up to a quarter, or by 0.04 × 10²¹ V/m² where it is small.", "The remaining notes are on the crystal's structure and ground state.", "The magnetic order is undecided, since the lowest states are too close to rank with confidence.", "The electrons with a U may settle in several states, and this is the lowest that a search found in this cell.", "The crystal comes out as a metal with its U, which suits insulators: a U favours moments, and an order of charges or orbitals that would open a gap can be missed."]}, "run_times": {"this_property": ["r²SCAN+U+rVV10 single point with electric field gradients, 2 runs (16 atoms, spin-polarised): 2.8 min (216 k-points) and 16 min (512 k-points) on 16 vCPUs (Intel Xeon).", "r²SCAN+U+rVV10 single point (16 atoms, 216 k-points, spin-polarised): 6.1 min on 16 vCPUs (Intel Xeon).", "Together these used 6.5 vCPU-hours."]}}